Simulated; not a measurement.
{"formula": "KCdCoCl5", "space_group": "C2/c", "property": "magnetic ordering temperature, exchange couplings and magnons", "method": {"name": "r²SCAN+U+rVV10 (U = 2.3 eV on Co) fit to collinear orders' energies, with a classical Monte Carlo", "program": "The DFT code and UppASD 6.0.2", "known_error": "On oxides and fluorides with a U it was mostly too low, and came within a quarter of the measured ordering temperature for 7 of 9 in our first test but only 1 of 11 in a second, where it gave 0.1 to 2 times the measured one, and it was far too high for a ferromagnetic iodide."}, "notes": ["The couplings are from the energies of collinear orders, with the relaxed crystal held. 16 runs were made, in cells of up to 32 atoms. The k-meshes have 12 to 24 points.", "The magnons are from linear spin-wave theory without anisotropy.", "The Curie–Weiss temperature is much rougher than an ordering temperature, and can have the wrong sign where couplings compete.", "A coupling's neighbours are the number of such pairs that an atom of its first site has, on average.", "With the same couplings, quantum spins S would have mean-field and Curie–Weiss temperatures (S + 1)/S times as large as these classical ones.", "With a U the couplings and magnons may still be too strong. Classical spins order too low, which can hide that in the temperature.", "The remaining notes are on the crystal's structure and ground state.", "In our tests on five chlorides and bromides, the gap in r²SCAN with a U was up to 1.5 eV too narrow.", "r²SCAN+U+rVV10 can choose the wrong magnetic order, or give one to a crystal that really has none."], "caution": "Some of these results are doubtful; see the notes after them.", "values": {"neel_temperature_K": 1.9, "mean_field_temperature_K": 2.7, "curie_weiss_temperature_K": -2.7, "model_keeps_the_order": true, "magnon_bandwidth_meV": 0.47, "fastest_magnon_speed_km_per_s": 0.37, "slowest_magnon_speed_km_per_s": 0.1, "mean_spins_with_what_they_induce_μB": {"Co": 3.0}, "chief_couplings": [{"pair": "Co–Co", "distance_Å": 7.22, "neighbours": 4, "spins": "opposed", "J_meV": -0.14}, {"pair": "Co–Co", "distance_Å": 7.52, "neighbours": 2, "spins": "opposed", "J_meV": -0.06}]}, "structure": {"cell": {"a": 8.594, "b": 11.592, "c": 9.158, "beta": 112.08}, "sites": [["K", "4e", 0, 0.3516, 0.25], ["Cd", "4a", 0, 0, 0], ["Co", "4e", 0, 0.6844, 0.25], ["Cl", "4e", 0, 0.0873, 0.25], ["Cl", "8f", 0.1236, 0.2061, 0.6183], ["Cl", "8f", 0.1805, 0.4286, 0.9456]], "relaxed_in": "r²SCAN+U+rVV10 (U = 2.3 eV on Co)", "starting_structure": "a calculated one from the Alexandria database"}, "ground_state": {"method": "r²SCAN+U+rVV10", "program": "dft", "energy_above_hull_meV_per_atom": 41, "magnetic_order": "antiferromagnetic"}, "notes_on_the_results": {"notes": ["They are fitted to E = −Σ J e·e over pairs of unit vectors, so a positive J favours parallel spins. There are 7 couplings, out to 9.2 Å, which take in those of longer bonds. Of the couplings, 5 are too small to tell from none, and taken as none. The fit has no separate term for one bond within that reach, at 9.14 Å, so its coupling is either missing or taken in by others. The fit misses the energies by 0.03 meV per spin, where those energies span 0.74 meV per spin. So large a misfit could hide weak couplings that matter, so the results are rough.", "All of one atom's couplings add up to: Co +0.70 meV. In such a sum each counts as positive where it favours this order. In the model, parallel spins lie 0.70 meV per spin above this order, with the structure held.", "In the model this order is stable against every small turn, so no spiral, canting or other order lies lower."]}, "run_times": {"this_property": ["r²SCAN+U+rVV10 single point, 14 runs (32 atoms, spin-polarised): from 12 s to 56 s (both of those: 12 k-points) on 16 vCPUs (Intel Xeon), summing to 6.8 min.", "r²SCAN+U+rVV10 single point, 2 runs (16 atoms, 24 k-points, spin-polarised): 34 to 52 s each on 4 vCPUs (Intel Xeon).", "UppASD, classical Heisenberg Monte Carlo temperature scan with the model's ground state and spin waves (4 spins and 12 couplings per cell, supercells of some thousands of spins): 17 s on 16 vCPUs (AMD EPYC).", "Together these used 2.0 vCPU-hours."]}}